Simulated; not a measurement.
{"pair": "Sr–Ag", "atomic_numbers": [38, 47], "series": ["Short-range repulsion between Sr and another atom", "Short-range repulsion between Ag and another atom"], "about": "The energy of two neutral atoms as they're pushed together, over that of the separate atoms in the same method. It sets how an ion scatters and slows in plasma etching, sputtering and implantation. Each value is that of the lowest electronic state found with the nuclei at rest. A real collision can be too fast to stay in that state, and can eject electrons, and in a solid the neighbours change the last few eV.", "method": "All-electron calculations in PySCF, spin-unrestricted, with scalar relativity (spin-free X2C), Gaussian nuclei, density fitting and no spin–orbit coupling. The basis is Dyall's uncontracted all-electron triple-zeta one, to which we added even-tempered diffuse functions, and d and f functions in its gaps. It has no counterpoise correction. Of the functionals, r²SCAN is the main one, and only ωB97M-V has a term for dispersion.", "search": "At each distance r²SCAN searched the spins and the numbers of filled σ, π, δ and φ orbitals, in the like double-zeta basis, with real orbitals and the symmetry C2v. It moved one electron at a time, tried the neighbouring distances' configurations and orbitals, and tried opposite spins on the two atoms. The other methods ranked up to twelve of its configurations within 2 eV of its lowest, in that basis. Its own lowest few and each of theirs were then run in the triple-zeta basis, where each method gives its lowest. They all start from r²SCAN's orbitals, so they can miss a state that it puts higher or lacks, as where Hartree–Fock would part the two spins further, or slide into another of the same symmetry. No solution's stability was tested, so one may be a saddle point, and too high. For each free atom, up to eight within 2 eV were run in every method. A d-block atom was also run from every high-spin filling of its s and d orbitals, and of their hybrids. Under about 100 eV, Hartree–Fock then made a like search of its own for the pair, and gives the lower of its two results. MP2 and CCSD(T) weren't run on that search's states.", "correlated_methods": "CCSD(T) is unrestricted MP2 in the triple-zeta basis, plus the difference between CCSD(T) and MP2 in the double-zeta one, without its highest empty orbitals. For the pair it's the lowest over the configurations that are lowest in r²SCAN, ωB97M-V or MP2. A run with an amplitude over 0.6 has broken down, and isn't counted, for the pair or for an atom. CCSD(T) also needs the same Hartree–Fock determinant in both bases. So under 100 eV it isn't given where a jump in the difference between their MP2 correlation energies suggests otherwise, as at about 0.2% of points. MP2 and CCSD(T) correlate the outer 27 of the 85 electrons, and are given only at distances where a gap still lies between those and the rest. In MP2 tests of four heavy pairs that freeze shallow shells, that raised the repulsion by up to 4% at 20 to 110 eV, and by up to 16% at a few eV.", "formulas": "ZBL, Kr–C and Molière aren't calculations of this pair. They're the general screened Coulomb formulas that simulators of sputtering and implantation use, with the last two on Firsov's screening length, as in SDTrimSP's manual (Mutzke et al., report IPP 2019-02).", "numerical_checks": "A sample of 89 pairs was searched again, about twice as widely. Atoms with open d shells are the hardest to search, and there is one such atom in 39 of those pairs, and two in 14. Of the sample's 1845 distances, the second search was over 0.05 eV lower at 5 (at worst by 0.08 eV, for Mg–La at 2.2 Å, or 4% of its energy of 2.11 eV), and the first at 4 (at worst by 0.12 eV, for Br–Zr at 2 Å, or 7.1% of its energy of -1.67 eV). At 24 test geometries of 12 pairs, a much finer grid, exact integrals on the same density, and dropping fewer nearly dependent functions each moved r²SCAN's repulsion by at most 0.004 eV, and at most 0.7%.", "lab_check": "This sort of pair hasn't been checked against measurements, which we have only for pairs of noble gases. Pairs of noble gases missed our check against 26 curves of 14 pairs, which were fitted to the scattering of fast beams between 1954 and 1974, and mostly come from one review (Leonas, Sov. Phys. Usp. 15, 266 (1973)). At the middles of those curves, from 0.4 to 78 eV, r²SCAN's closest approach is off by a mean 5.4% (the mark was 5%, the signed mean is +3.7% and the worst 13%), CCSD(T)'s by 5.4% and the ZBL formula's by 9.7%. In its changes between pairs, of a mean 0.61 Å, r²SCAN is off by 21% (the mark was a third), with the right sign in 219 of the 222 over 0.1 Å.", "free_atoms_in_r²SCAN": {"Sr": {"spin": 0, "highest_filled_level_eV": -3.58}, "Ag": {"spin": 1, "highest_filled_level_eV": -4.94}}, "energies_eV": [{"distance_Å": 0.3, "r²SCAN": 10626.2, "LDA": 10600.3, "PBE0": 10620.0, "ωB97M-V": 10626.7, "Hartree–Fock": 10638.3, "ZBL": 10910.1, "Kr–C": 10396.1, "Molière": 11032.8}, {"distance_Å": 0.35, "r²SCAN": 7240.4, "LDA": 7218.4, "PBE0": 7235.7, "ωB97M-V": 7241.1, "Hartree–Fock": 7253.5, "ZBL": 7307.9, "Kr–C": 6956.4, "Molière": 7722.5}, {"distance_Å": 0.4, "r²SCAN": 5118.0, "LDA": 5100.8, "PBE0": 5115.2, "ωB97M-V": 5119.4, "Hartree–Fock": 5131.4, "ZBL": 5066.5, "Kr–C": 4806.2, "Molière": 5574.4}, {"distance_Å": 0.45, "r²SCAN": 3599.1, "LDA": 3585.2, "PBE0": 3596.6, "ωB97M-V": 3599.9, "Hartree–Fock": 3607.8, "MP2": 3603.9, "CCSD(T)": 3604.4, "ZBL": 3610.7, "Kr–C": 3407.6, "Molière": 4113.0}, {"distance_Å": 0.5, "r²SCAN": 2605.5, "LDA": 2594.1, "PBE0": 2603.7, "ωB97M-V": 2606.3, "Hartree–Fock": 2613.3, "MP2": 2607.8, "CCSD(T)": 2608.7, "ZBL": 2631.4, "Kr–C": 2468.3, "Molière": 3084.0}, {"distance_Å": 0.6, "r²SCAN": 1480.3, "LDA": 1472.3, "PBE0": 1479.5, "ωB97M-V": 1481.8, "Hartree–Fock": 1487.1, "MP2": 1483.1, "CCSD(T)": 1483.7, "ZBL": 1472.7, "Kr–C": 1363.6, "Molière": 1794.1}, {"distance_Å": 0.7, "r²SCAN": 891.5, "LDA": 885.4, "PBE0": 891.1, "ωB97M-V": 893.1, "Hartree–Fock": 897.7, "MP2": 894.3, "CCSD(T)": 895.0, "ZBL": 868.7, "Kr–C": 794.2, "Molière": 1077.0}, {"distance_Å": 0.8, "r²SCAN": 540.3, "LDA": 535.3, "PBE0": 540.0, "ωB97M-V": 541.5, "Hartree–Fock": 545.6, "MP2": 542.1, "CCSD(T)": 542.7, "ZBL": 532.8, "Kr–C": 480.8, "Molière": 660.8}, {"distance_Å": 0.9, "r²SCAN": 326.4, "LDA": 322.7, "PBE0": 326.3, "ωB97M-V": 327.5, "Hartree–Fock": 330.6, "MP2": 327.4, "CCSD(T)": 328.0, "ZBL": 336.9, "Kr–C": 299.6, "Molière": 412.0}, {"distance_Å": 1.0, "r²SCAN": 201.2, "LDA": 198.5, "PBE0": 201.3, "ωB97M-V": 202.3, "Hartree–Fock": 204.9, "MP2": 201.8, "CCSD(T)": 202.5, "ZBL": 218.5, "Kr–C": 190.7, "Molière": 260.1}, {"distance_Å": 1.1, "r²SCAN": 127.4, "LDA": 125.2, "PBE0": 127.6, "ωB97M-V": 128.4, "Hartree–Fock": 130.7, "MP2": 127.7, "CCSD(T)": 128.4, "ZBL": 144.9, "Kr–C": 123.3, "Molière": 165.9}, {"distance_Å": 1.2, "r²SCAN": 82.3, "LDA": 80.47, "PBE0": 82.61, "ωB97M-V": 83.29, "Hartree–Fock": 85.62, "MP2": 82.5, "CCSD(T)": 83.24, "ZBL": 97.96, "Kr–C": 80.76, "Molière": 106.7}, {"distance_Å": 1.3, "r²SCAN": 53.88, "LDA": 52.27, "PBE0": 54.25, "ωB97M-V": 54.86, "Hartree–Fock": 57.19, "MP2": 54.03, "CCSD(T)": 54.78, "ZBL": 67.42, "Kr–C": 53.4, "Molière": 69.11}, {"distance_Å": 1.4, "r²SCAN": 35.5, "LDA": 34.08, "PBE0": 35.94, "ωB97M-V": 36.49, "Hartree–Fock": 38.8, "MP2": 35.68, "CCSD(T)": 36.39, "ZBL": 47.16, "Kr–C": 35.58, "Molière": 45.02}, {"distance_Å": 1.5, "r²SCAN": 23.47, "LDA": 22.22, "PBE0": 23.96, "ωB97M-V": 24.48, "Hartree–Fock": 26.61, "MP2": 23.55, "CCSD(T)": 24.28, "ZBL": 33.48, "Kr–C": 23.86, "Molière": 29.48}, {"distance_Å": 1.6, "r²SCAN": 15.5, "LDA": 14.3, "PBE0": 15.98, "ωB97M-V": 16.45, "Hartree–Fock": 18.46, "MP2": 15.52, "CCSD(T)": 16.2, "ZBL": 24.09, "Kr–C": 16.08, "Molière": 19.39}, {"distance_Å": 1.8, "r²SCAN": 6.511, "LDA": 5.559, "PBE0": 7.035, "ωB97M-V": 7.436, "Hartree–Fock": 9.215, "MP2": 6.653, "CCSD(T)": 7.155, "ZBL": 12.93, "Kr–C": 7.401, "Molière": 8.485}, {"distance_Å": 2.0, "r²SCAN": 2.344, "LDA": 1.592, "PBE0": 2.871, "ωB97M-V": 3.217, "Hartree–Fock": 4.751, "MP2": 2.563, "CCSD(T)": 2.921, "ZBL": 7.214, "Kr–C": 3.451, "Molière": 3.759}, {"distance_Å": 2.2, "r²SCAN": 0.298, "LDA": -0.294, "PBE0": 0.799, "ωB97M-V": 1.094, "Hartree–Fock": 2.414, "MP2": 0.526, "CCSD(T)": 0.798, "ZBL": 4.152, "Kr–C": 1.626, "Molière": 1.682}, {"distance_Å": 2.4, "r²SCAN": -0.735, "LDA": -1.199, "PBE0": -0.277, "ωB97M-V": -0.031, "Hartree–Fock": 1.102, "MP2": -0.526, "CCSD(T)": -0.307, "ZBL": 2.446, "Kr–C": 0.773, "Molière": 0.759}, {"distance_Å": 2.6, "r²SCAN": -1.235, "LDA": -1.596, "PBE0": -0.823, "ωB97M-V": -0.62, "Hartree–Fock": 0.345, "MP2": -1.034, "CCSD(T)": -0.86, "ZBL": 1.467, "Kr–C": 0.37, "Molière": 0.345}], "closest_approach": {"about": "The turning point of a head-on collision with that energy in the centre-of-mass frame, by interpolating each method's energies.", "values": [{"energy_eV": 1, "distance_Å": {"r²SCAN": 2.115, "LDA": 2.049, "PBE0": 2.174, "ωB97M-V": 2.213, "Hartree–Fock": 2.42, "MP2": 2.14, "CCSD(T)": 2.174, "ZBL": 2.754, "Kr–C": 2.331, "Molière": 2.33}, "formulas'_errors_in_%_of_r²SCAN's_distance": {"ZBL": 30.2, "Kr–C": 10.2, "Molière": 10.2}, "of_the_methods_but_Hartree–Fock": {"spread_in_%_of_r²SCAN's_distance": 7.8, "against_ZBL": "all stop the atoms closer together"}}, {"energy_eV": 3, "distance_Å": {"r²SCAN": 1.957, "LDA": 1.91, "PBE0": 1.991, "ωB97M-V": 2.015, "Hartree–Fock": 2.138, "MP2": 1.97, "CCSD(T)": 1.995, "ZBL": 2.322, "Kr–C": 2.037, "Molière": 2.056}, "formulas'_errors_in_%_of_r²SCAN's_distance": {"ZBL": 18.6, "Kr–C": 4.1, "Molière": 5.1}, "of_the_methods_but_Hartree–Fock": {"spread_in_%_of_r²SCAN's_distance": 5.4, "against_ZBL": "all stop the atoms closer together"}}, {"energy_eV": 10, "distance_Å": {"r²SCAN": 1.703, "LDA": 1.679, "PBE0": 1.715, "ωB97M-V": 1.726, "Hartree–Fock": 1.776, "MP2": 1.705, "CCSD(T)": 1.719, "ZBL": 1.887, "Kr–C": 1.722, "Molière": 1.76}, "formulas'_errors_in_%_of_r²SCAN's_distance": {"ZBL": 10.8, "Kr–C": 1.1, "Molière": 3.3}, "of_the_methods_but_Hartree–Fock": {"spread_in_%_of_r²SCAN's_distance": 2.8, "against_ZBL": "all stop the atoms closer together"}}, {"energy_eV": 30, "distance_Å": {"r²SCAN": 1.441, "LDA": 1.43, "PBE0": 1.444, "ωB97M-V": 1.449, "Hartree–Fock": 1.468, "MP2": 1.442, "CCSD(T)": 1.448, "ZBL": 1.533, "Kr–C": 1.443, "Molière": 1.496}, "formulas'_errors_in_%_of_r²SCAN's_distance": {"ZBL": 6.4, "Kr–C": 0.1, "Molière": 3.8}, "of_the_methods_but_Hartree–Fock": {"spread_in_%_of_r²SCAN's_distance": 1.3, "against_ZBL": "all stop the atoms closer together"}}, {"energy_eV": 100, "distance_Å": {"r²SCAN": 1.155, "LDA": 1.15, "PBE0": 1.156, "ωB97M-V": 1.157, "Hartree–Fock": 1.163, "MP2": 1.155, "CCSD(T)": 1.157, "ZBL": 1.195, "Kr–C": 1.149, "Molière": 1.215}, "formulas'_errors_in_%_of_r²SCAN's_distance": {"ZBL": 3.4, "Kr–C": -0.5, "Molière": 5.2}, "of_the_methods_but_Hartree–Fock": {"spread_in_%_of_r²SCAN's_distance": 0.6, "against_ZBL": "all stop the atoms closer together"}}, {"energy_eV": 300, "distance_Å": {"r²SCAN": 0.917, "LDA": 0.915, "PBE0": 0.917, "ωB97M-V": 0.918, "Hartree–Fock": 0.92, "MP2": 0.918, "CCSD(T)": 0.918, "ZBL": 0.926, "Kr–C": 0.9, "Molière": 0.969}, "formulas'_errors_in_%_of_r²SCAN's_distance": {"ZBL": 1.0, "Kr–C": -1.9, "Molière": 5.6}, "of_the_methods_but_Hartree–Fock": {"spread_in_%_of_r²SCAN's_distance": 0.4, "against_ZBL": "all stop the atoms closer together"}}, {"energy_eV": 1000, "distance_Å": {"r²SCAN": 0.677, "LDA": 0.676, "PBE0": 0.677, "ωB97M-V": 0.677, "Hartree–Fock": 0.678, "MP2": 0.678, "CCSD(T)": 0.678, "ZBL": 0.673, "Kr–C": 0.656, "Molière": 0.715}, "formulas'_errors_in_%_of_r²SCAN's_distance": {"ZBL": -0.7, "Kr–C": -3.1, "Molière": 5.6}, "of_the_methods_but_Hartree–Fock": {"spread_in_%_of_r²SCAN's_distance": 0.3, "against_ZBL": "all stop the atoms farther apart"}}, {"energy_eV": 3000, "distance_Å": {"r²SCAN": 0.4776, "LDA": 0.477, "PBE0": 0.4775, "ωB97M-V": 0.4777, "Hartree–Fock": 0.4781, "MP2": 0.4777, "CCSD(T)": 0.4778, "ZBL": 0.4789, "Kr–C": 0.4694, "Molière": 0.505}, "formulas'_errors_in_%_of_r²SCAN's_distance": {"ZBL": 0.3, "Kr–C": -1.7, "Molière": 5.7}, "of_the_methods_but_Hartree–Fock": {"spread_in_%_of_r²SCAN's_distance": 0.2, "against_ZBL": "all stop the atoms closer together"}}]}, "momentum_transfer_cross_section": {"about": "The classical scattering integral of 1 − cos θ over the impact area, at that energy in the centre-of-mass frame, by our own quadrature. A calculated curve counts only where it's positive, so the pair's attraction is left out. The nuclear stopping is the energy that the moving atom loses to one at rest, integrated over the impact area, and so is that area times half its loss in a head-on collision. It's for the elements' mean masses, and leaves out electronic stopping.", "values": [{"energy_eV": 100, "area_Å²": {"r²SCAN": 4.82, "LDA": 4.78, "PBE0": 4.82, "ωB97M-V": 4.83, "Hartree–Fock": 4.89, "MP2": 4.82, "CCSD(T)": 4.84, "ZBL": 5.2, "Kr–C": 4.77, "Molière": 5.25}, "formulas'_errors_in_%_of_r²SCAN's_area": {"ZBL": 8.0, "Kr–C": -1.0, "Molière": 9.1}, "nuclear_stopping": {"Sr on Ag": {"energy_in_the_laboratory_eV": 181, "eV_Å²": {"r²SCAN": 432.0, "ZBL": 466.0}}, "Ag on Sr": {"energy_in_the_laboratory_eV": 223, "eV_Å²": {"r²SCAN": 532.0, "ZBL": 574.0}}}}, {"energy_eV": 300, "area_Å²": {"r²SCAN": 3.09, "LDA": 3.07, "PBE0": 3.08, "ωB97M-V": 3.09, "Hartree–Fock": 3.1, "MP2": 3.09, "CCSD(T)": 3.09, "ZBL": 3.2, "Kr–C": 3.01, "Molière": 3.44}, "formulas'_errors_in_%_of_r²SCAN's_area": {"ZBL": 3.7, "Kr–C": -2.5, "Molière": 11.5}, "nuclear_stopping": {"Sr on Ag": {"energy_in_the_laboratory_eV": 544, "eV_Å²": {"r²SCAN": 830.0, "ZBL": 860.0}}, "Ag on Sr": {"energy_in_the_laboratory_eV": 669, "eV_Å²": {"r²SCAN": 1020.0, "ZBL": 1060.0}}}}, {"energy_eV": 1000, "area_Å²": {"r²SCAN": 1.77, "LDA": 1.76, "PBE0": 1.77, "ωB97M-V": 1.77, "Hartree–Fock": 1.77, "MP2": 1.77, "CCSD(T)": 1.77, "ZBL": 1.75, "Kr–C": 1.66, "Molière": 1.96}, "formulas'_errors_in_%_of_r²SCAN's_area": {"ZBL": -1.1, "Kr–C": -5.9, "Molière": 11.2}, "nuclear_stopping": {"Sr on Ag": {"energy_in_the_laboratory_eV": 1812, "eV_Å²": {"r²SCAN": 1580.0, "ZBL": 1570.0}}, "Ag on Sr": {"energy_in_the_laboratory_eV": 2231, "eV_Å²": {"r²SCAN": 1950.0, "ZBL": 1930.0}}}}, {"energy_eV": 3000, "area_Å²": {"r²SCAN": 0.927, "LDA": 0.924, "PBE0": 0.926, "ωB97M-V": 0.927, "Hartree–Fock": 0.928, "MP2": 0.928, "CCSD(T)": 0.928, "ZBL": 0.923, "Kr–C": 0.885, "Molière": 1.04}, "formulas'_errors_in_%_of_r²SCAN's_area": {"ZBL": -0.4, "Kr–C": -4.5, "Molière": 12.5}, "nuclear_stopping": {"Sr on Ag": {"energy_in_the_laboratory_eV": 5437, "eV_Å²": {"r²SCAN": 2490.0, "ZBL": 2480.0}}, "Ag on Sr": {"energy_in_the_laboratory_eV": 6693, "eV_Å²": {"r²SCAN": 3070.0, "ZBL": 3060.0}}}}]}, "electronic_states": {"about": "In r²SCAN. The screening is the energy as a share of the bare nuclei's repulsion. The spin is the excess of electrons with one spin over those with the other, or 2S. Where S² is well over S(S + 1), the determinant mixes several spin states, and its spin needn't be the true ground state's. Other methods' spins are given where their lowest configuration's differs. A dipole is positive if the second atom's end is. The next configuration's energy is over the lowest's, and is given only where one that was run lies within 1 eV. It has to differ in its numbers of σ, π, δ or φ electrons, or of doubly filled orbitals.", "values": [{"distance_Å": 0.3, "screening": 0.124, "electrons": "31 σ, 38 π, 12 δ, 4 φ", "spin": 3, "S²": 3.75, "highest_filled_level_eV": -4.15, "dipole_D": 0.76, "starts_tried": 19}, {"distance_Å": 0.35, "screening": 0.0985, "electrons": "32 σ, 37 π, 12 δ, 4 φ", "spin": 1, "S²": 0.77, "highest_filled_level_eV": -3.01, "dipole_D": -0.72, "next_configuration_eV": 0.07, "starts_tried": 18}, {"distance_Å": 0.4, "screening": 0.0796, "electrons": "34 σ, 36 π, 12 δ, 3 φ", "spin": 1, "S²": 1.23, "highest_filled_level_eV": -2.89, "dipole_D": 1.44, "next_configuration_eV": 0.2, "starts_tried": 26}, {"distance_Å": 0.45, "screening": 0.063, "electrons": "35 σ, 36 π, 12 δ, 2 φ", "spin": 3, "S²": 3.78, "highest_filled_level_eV": -3.15, "dipole_D": -1.87, "spin_in_other_methods": {"Hartree–Fock": 5}, "next_configuration_eV": 0.01, "starts_tried": 40}, {"distance_Å": 0.5, "screening": 0.0507, "electrons": "36 σ, 36 π, 13 δ", "spin": 1, "S²": 0.76, "highest_filled_level_eV": -3.72, "dipole_D": -2.09, "next_configuration_eV": 0.22, "starts_tried": 26}, {"distance_Å": 0.6, "screening": 0.0345, "electrons": "35 σ, 38 π, 12 δ", "spin": 3, "S²": 3.76, "highest_filled_level_eV": -3.21, "dipole_D": -4.58, "next_configuration_eV": 0.4, "starts_tried": 24}, {"distance_Å": 0.7, "screening": 0.0243, "electrons": "35 σ, 38 π, 12 δ", "spin": 3, "S²": 3.76, "highest_filled_level_eV": -3.02, "dipole_D": -5.31, "next_configuration_eV": 0.56, "starts_tried": 22}, {"distance_Å": 0.8, "screening": 0.0168, "electrons": "36 σ, 37 π, 12 δ", "spin": 1, "S²": 0.77, "highest_filled_level_eV": -2.89, "dipole_D": -4.58, "next_configuration_eV": 0.38, "starts_tried": 15}, {"distance_Å": 0.9, "screening": 0.0114, "electrons": "36 σ, 37 π, 12 δ", "spin": 1, "S²": 0.77, "highest_filled_level_eV": -2.72, "dipole_D": -4.72, "next_configuration_eV": 0.69, "starts_tried": 14}, {"distance_Å": 1.0, "screening": 0.00782, "electrons": "36 σ, 37 π, 12 δ", "spin": 1, "S²": 0.76, "highest_filled_level_eV": -2.71, "dipole_D": -5.19, "next_configuration_eV": 0.72, "starts_tried": 14}, {"distance_Å": 1.1, "screening": 0.00545, "electrons": "36 σ, 37 π, 12 δ", "spin": 1, "S²": 0.76, "highest_filled_level_eV": -2.73, "dipole_D": -5.68, "next_configuration_eV": 0.69, "starts_tried": 14}, {"distance_Å": 1.2, "screening": 0.00384, "electrons": "36 σ, 37 π, 12 δ", "spin": 1, "S²": 0.76, "highest_filled_level_eV": -2.72, "dipole_D": -6.08, "next_configuration_eV": 0.59, "starts_tried": 14}, {"distance_Å": 1.3, "screening": 0.00272, "electrons": "36 σ, 37 π, 12 δ", "spin": 1, "S²": 0.76, "highest_filled_level_eV": -2.69, "dipole_D": -6.34, "next_configuration_eV": 0.45, "starts_tried": 16}, {"distance_Å": 1.4, "screening": 0.00193, "electrons": "36 σ, 37 π, 12 δ", "spin": 1, "S²": 0.76, "highest_filled_level_eV": -2.63, "dipole_D": -6.45, "next_configuration_eV": 0.28, "starts_tried": 16}, {"distance_Å": 1.5, "screening": 0.00137, "electrons": "36 σ, 37 π, 12 δ", "spin": 1, "S²": 0.76, "highest_filled_level_eV": -2.56, "dipole_D": -6.48, "next_configuration_eV": 0.11, "starts_tried": 16}, {"distance_Å": 1.6, "screening": 0.000965, "electrons": "37 σ, 36 π, 12 δ", "spin": 1, "S²": 0.75, "highest_filled_level_eV": -2.92, "dipole_D": -1.27, "next_configuration_eV": 0.05, "starts_tried": 16}, {"distance_Å": 1.8, "screening": 0.000456, "electrons": "37 σ, 36 π, 12 δ", "spin": 1, "S²": 0.76, "highest_filled_level_eV": -2.97, "dipole_D": -1.5, "next_configuration_eV": 0.34, "starts_tried": 16}, {"distance_Å": 2.0, "screening": 0.000182, "electrons": "37 σ, 36 π, 12 δ", "spin": 1, "S²": 0.76, "highest_filled_level_eV": -3.02, "dipole_D": -1.63, "next_configuration_eV": 0.61, "starts_tried": 10}, {"distance_Å": 2.2, "screening": 2.55e-05, "electrons": "37 σ, 36 π, 12 δ", "spin": 1, "S²": 0.76, "highest_filled_level_eV": -3.08, "dipole_D": -1.82, "next_configuration_eV": 0.85, "starts_tried": 11}, {"distance_Å": 2.4, "screening": -6.86e-05, "electrons": "37 σ, 36 π, 12 δ", "spin": 1, "S²": 0.76, "highest_filled_level_eV": -3.15, "dipole_D": -2.1, "starts_tried": 13}, {"distance_Å": 2.6, "screening": -0.000125, "electrons": "37 σ, 36 π, 12 δ", "spin": 1, "S²": 0.76, "highest_filled_level_eV": -3.23, "dipole_D": -2.44, "starts_tried": 13}]}, "convergence_with_the_basis": [{"distance_Å": 0.5, "r²SCAN_eV": {"double_zeta": 2624.9, "triple_zeta": 2605.5, "quadruple_zeta": 2601.0}, "triple_over_quadruple_in_%": 0.2}, {"distance_Å": 0.9, "r²SCAN_eV": {"double_zeta": 328.7, "triple_zeta": 326.4, "quadruple_zeta": 325.4}, "triple_over_quadruple_in_%": 0.3}, {"distance_Å": 1.4, "r²SCAN_eV": {"double_zeta": 36.17, "triple_zeta": 35.5, "quadruple_zeta": 35.28}, "triple_over_quadruple_in_%": 0.6}, {"distance_Å": 2.0, "r²SCAN_eV": {"double_zeta": 2.378, "triple_zeta": 2.344, "quadruple_zeta": 2.312}, "triple_over_quadruple_in_%": 1.4}], "against_VASP": {"about": "How close VASP's PAW files can come. These are other runs than those above: r²SCAN without spin and with Fermi smearing of 0.3 eV, for the pair and its atoms, so that both codes treat spin and occupations alike. The values are free energies. VASP had its PBE-made files, a cubic box of 11 Å and the stated cutoff. Its error is against PySCF with all electrons, and includes those of its frozen cores, its overlapping spheres, its cutoff and its box, and that of PySCF's basis. The box's reached 3.5% in tests with Cs, at 3 eV. VASP's error is given as a percentage only where the all-electron repulsion is over 3 eV. A null is a run that didn't converge or finish, as VASP's may not where its spheres overlap far.", "values": [{"distance_Å": 1.0, "all_electrons_eV": 201.0, "VASP_eV": {"Sr_sv and Ag at 400 eV": 157.7, "Sr_sv and Ag_pv at 400 eV": 246.0, "Sr_sv_GW and Ag_sv_GW at 900 eV": 239.9}, "error_in_%": {"Sr_sv and Ag at 400 eV": -21.6, "Sr_sv and Ag_pv at 400 eV": 22.4, "Sr_sv_GW and Ag_sv_GW at 900 eV": 19.3}}, {"distance_Å": 1.1, "all_electrons_eV": 127.1, "VASP_eV": {"Sr_sv and Ag at 400 eV": 106.5, "Sr_sv and Ag_pv at 400 eV": 166.1, "Sr_sv_GW and Ag_sv_GW at 900 eV": 155.0}, "error_in_%": {"Sr_sv and Ag at 400 eV": -16.2, "Sr_sv and Ag_pv at 400 eV": 30.7, "Sr_sv_GW and Ag_sv_GW at 900 eV": 21.9}}, {"distance_Å": 1.2, "all_electrons_eV": 82.07, "VASP_eV": {"Sr_sv and Ag at 400 eV": 77.36, "Sr_sv and Ag_pv at 400 eV": 110.3, "Sr_sv_GW and Ag_sv_GW at 900 eV": 98.19}, "error_in_%": {"Sr_sv and Ag at 400 eV": -5.7, "Sr_sv and Ag_pv at 400 eV": 34.4, "Sr_sv_GW and Ag_sv_GW at 900 eV": 19.6}}, {"distance_Å": 1.3, "all_electrons_eV": 53.62, "VASP_eV": {"Sr_sv and Ag at 400 eV": 56.43, "Sr_sv and Ag_pv at 400 eV": 71.54, "Sr_sv_GW and Ag_sv_GW at 900 eV": 61.36}, "error_in_%": {"Sr_sv and Ag at 400 eV": 5.3, "Sr_sv and Ag_pv at 400 eV": 33.4, "Sr_sv_GW and Ag_sv_GW at 900 eV": 14.4}}, {"distance_Å": 1.4, "all_electrons_eV": 35.2, "VASP_eV": {"Sr_sv and Ag at 400 eV": 39.29, "Sr_sv and Ag_pv at 400 eV": 45.53, "Sr_sv_GW and Ag_sv_GW at 900 eV": 38.22}, "error_in_%": {"Sr_sv and Ag at 400 eV": 11.6, "Sr_sv and Ag_pv at 400 eV": 29.4, "Sr_sv_GW and Ag_sv_GW at 900 eV": 8.6}}, {"distance_Å": 1.5, "all_electrons_eV": 23.12, "VASP_eV": {"Sr_sv and Ag at 400 eV": 26.35, "Sr_sv and Ag_pv at 400 eV": 28.71, "Sr_sv_GW and Ag_sv_GW at 900 eV": 23.96}, "error_in_%": {"Sr_sv and Ag at 400 eV": 14.0, "Sr_sv and Ag_pv at 400 eV": 24.2, "Sr_sv_GW and Ag_sv_GW at 900 eV": 3.7}}, {"distance_Å": 1.6, "all_electrons_eV": 15.14, "VASP_eV": {"Sr_sv and Ag at 400 eV": 17.26, "Sr_sv and Ag_pv at 400 eV": 18.09, "Sr_sv_GW and Ag_sv_GW at 900 eV": 15.23}, "error_in_%": {"Sr_sv and Ag at 400 eV": 14.0, "Sr_sv and Ag_pv at 400 eV": 19.5, "Sr_sv_GW and Ag_sv_GW at 900 eV": 0.6}}, {"distance_Å": 1.8, "all_electrons_eV": 6.287, "VASP_eV": {"Sr_sv and Ag at 400 eV": 7.055, "Sr_sv and Ag_pv at 400 eV": 7.191, "Sr_sv_GW and Ag_sv_GW at 900 eV": 6.251}, "error_in_%": {"Sr_sv and Ag at 400 eV": 12.2, "Sr_sv and Ag_pv at 400 eV": 14.4, "Sr_sv_GW and Ag_sv_GW at 900 eV": -0.6}}, {"distance_Å": 2.0, "all_electrons_eV": 2.212, "VASP_eV": {"Sr_sv and Ag at 400 eV": 2.52, "Sr_sv and Ag_pv at 400 eV": 2.548, "Sr_sv_GW and Ag_sv_GW at 900 eV": 2.229}}, {"distance_Å": 2.2, "all_electrons_eV": 0.22, "VASP_eV": {"Sr_sv and Ag at 400 eV": 0.349, "Sr_sv and Ag_pv at 400 eV": 0.351, "Sr_sv_GW and Ag_sv_GW at 900 eV": 0.241}}]}, "run_times": ["a free atom's levels in PySCF, in r²SCAN and then Hartree–Fock, to choose its frozen core, 2 runs (1 atoms): 3 to 4 s each on 16 vCPUs (AMD EPYC).", "all-electron runs of a free atom in PySCF: a search of its configurations in r²SCAN, and then LDA, PBE0, ωB97M-V, Hartree–Fock, MP2 and CCSD(T), 2 runs (1 atoms): 34 to 75 s each on 16 vCPUs (AMD EPYC).", "all-electron runs of the pair at each distance in PySCF: a search of its configurations in r²SCAN, and then LDA, PBE0, ωB97M-V, Hartree–Fock, MP2 and CCSD(T) (2 atoms): 5,676 s on 32 vCPUs (AMD EPYC).", "a search of the pair's configurations, in all-electron Hartree–Fock in PySCF (2 atoms): 2,182 s on 16 vCPUs (AMD EPYC).", "all-electron runs of a free atom in PySCF, from each high-spin filling of its s and d orbitals: r²SCAN, LDA, PBE0, ωB97M-V, Hartree–Fock, MP2 and CCSD(T) (1 atoms): 29 s on 16 vCPUs (AMD EPYC).", "all-electron r²SCAN single points without spin in PySCF, of the pair and its atoms (2 atoms): 166 s on 16 vCPUs (AMD EPYC)."]}